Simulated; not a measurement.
{"formula": "KI", "space_group": "Fm-3m", "property": "the elastic constants, and the bulk, shear and Young's moduli", "method": {"name": "small strains, starting from the crystal as relaxed in RPBE", "program": "our DFT code", "run_in": "RPBE", "as_run": ["Our DFT code strained the relaxed crystal, in RPBE."], "in_general": "The cell is strained slightly along each independent direction, its atoms are relaxed, and the elastic constants are read from the stresses, in the ground state's own method and magnetic order. The moduli are Hill's means for a dense polycrystal at 0 K. They say how a perfect crystal gives at first, and nothing of when it yields or breaks. Our DFT code, VASP or ABINIT gives the forces and stresses, and our own scripts fit the constants to them. Outside our DFT code they also relax the atoms, and they correct VASP's stress for its cutoff."}, "notes": ["Our DFT code strained the relaxed crystal, in RPBE."], "values": {"bulk_modulus_in_GPa": 8, "shear_modulus_in_GPa": 5, "Young's_modulus_in_GPa": 12}, "structure": {"cell": {"a": 7.427}, "sites": [["K", "4a", 0, 0, 0], ["I", "4b", 0.5, 0.5, 0.5]], "relaxed_in": "RPBE", "starting_structure": "a measured one from the Crystallography Open Database"}, "notes_on_the_results": {"notes": ["Elastic constants in GPa (atoms relaxed under strains of about 1%): C₁₁ = 17.1, C₁₂ = 3.9, C₄₄ = 3.9.", "A polycrystal, by Hill's mean: bulk modulus 8.3 GPa, shear modulus 4.8 GPa, Young's modulus 12.1 GPa, Poisson's ratio 0.26."]}, "run_times": {"this_calculation": ["Our DFT code, RPBE relaxation in a fixed cell for the elastic constants, 2 runs (2 atoms, 6×6×6 k-mesh, 1 step): 2 to 3 s each on 4 vCPUs (Intel Xeon)."]}}